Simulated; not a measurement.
{"formula": "MoO3", "space_group": "P6_3", "property": "piezoelectric response", "method": {"name": "r²SCAN, from the Berry phases and stresses of strained cells, the Born charges and the vibrations at Γ, at 0 K", "program": "dft", "known_error": "In our tests of r²SCAN on three crystals like wurtzite, d₃₃ was 2 to 20% from the measured one, and a soft crystal's coefficients, or those whose electrons' and atoms' parts largely cancel, can be much further off."}, "notes": ["The coefficients are the independent ones of one domain, in Voigt's notation, with x along a and y in the plane of a and b. e is for a held strain, and d for a free crystal. Both change sign in the inverted crystal.", "The remaining notes are on the crystal's structure and ground state.", "The gap in r²SCAN is typically 20 to 30% too narrow, by our tests."], "caution": "The crystal's structure or ground state is in some doubt; see the notes after the results.", "structure": {"cell": {"a": 4.937, "c": 4.629}, "sites": [["Mo", "2b", "1/3", "2/3", 0], ["O", "6c", 0.0007, 0.3733, 0.8224]], "relaxed_in": "r²SCAN", "starting_structure": "a calculated one from the Alexandria database"}, "values": {"largest_longitudinal_e_C_per_m2": 2.8, "largest_longitudinal_d_pC_per_N": 26.3, "largest_shear_d_pC_per_N": 61.3, "size_of_hydrostatic_d_pC_per_N": 12.9, "largest_longitudinal_g_mV_m_per_N": 109, "largest_thickness_coupling_k2_percent": 30.0, "largest_shear_thickness_coupling_k2_percent": 52.5, "largest_clamped_film_e31f_C_per_m2": 2.98, "largest_harvesting_figure_GPa": 39.4, "e_C_per_m2": {"e14": 1.07, "e15": -2.69, "e31": -0.72, "e33": -1.81}, "d_pC_per_N": {"d14": 24.5, "d15": -61.3, "d31": -2.3, "d33": -8.4}, "elastic_constants_GPa": {"C11": 146, "C12": 39.8, "C13": 35.0, "C33": 198, "C44": 43.8}}, "ground_state": {"method": "r²SCAN", "program": "dft", "energy_above_hull_meV_per_atom": 52, "magnetic_order": "none"}, "notes_on_the_results": {"notes": ["The longitudinal e is largest in size along any direction 46° from c, at −2.80 C/m². Of that, −0.25 comes from the electrons with the atoms held, and −2.55 from the atoms' shifts, to which the vibration at 714 cm⁻¹ (88% O and 12% Mo, by kinetic energy) gives −1.29.", "A plate's most nearly longitudinal thickness vibration has a coupling k² of up to 30.0%, with the plate's normal along any direction 52° from c. Along it, the static permittivity with the cell held is 15.4, and the stiffness against stretching is 143 GPa. A shear thickness vibration's k² is up to 52.5%, with the normal along any direction normal to c. Its motion is along (x, y, z) = (0.00, 0.00, 1.00) if the normal lies along x, with an e of 2.69 C/m² in size and a stiffness at zero field of 43.8 GPa. The static permittivity along that normal is 16.9.", "In a film that its substrate holds in the plane, the transverse coefficient e₃₁,f, which is the charge on its faces for a stretch in the plane, is up to 2.98 C/m² in size, with the film's normal along any direction 64° from c. With that normal, e₃₁,f is +2.98 C/m² for a stretch along (x, y, z) = (−0.42, 0.31, 0.85) if the normal lies between x and z, against −0.01 for one across that. Of the +2.98, +0.09 comes from the electrons with the atoms held, and +2.89 from the atoms' shifts, to which the vibration at 714 cm⁻¹ (88% O and 12% Mo, by kinetic energy) gives +1.79. The harvesting figure e₃₁,f²/ε is up to 39.4 GPa, with the normal along any direction 60° from c, where e₃₁,f is 2.95 C/m² in size and the film's relative permittivity is 24.9.", "In size, the largest longitudinal d is 26.3 pC/N, along any direction 52° from c. The largest voltage coefficient g of a plate with electrodes on its faces, which is d over the free crystal's permittivity, both along its normal, is 109 mV m/N, along any direction 40° from c. The largest shear coefficient of any cut is 61.3 pC/N in size, with the field along any direction normal to c, and the shear in a plane that contains the field. The hydrostatic coefficient, which is the polarisation that an equal pressure on all sides gives, is 12.9 pC/N in size. For a field along the polar axis, in whichever sense gives the larger result, the least of the three principal strain coefficients is 2.3 pC/N, so the crystal swells in every direction.", "The remaining notes are on the crystal's structure and ground state.", "The crystal lies 52 meV per atom above another structure of this formula, one from the Materials Project in space group P2_1/c.", "Another structure of this formula, a measured one (COD 9014987) in space group Pnma, lies 24 meV per atom below the crystal."]}, "run_times": {"this_property": ["r²SCAN DFPT Γ-point phonons, permittivity and Born charges with their ground state (8 atoms, 6×6×6 k-mesh, further k-points of its own for the field's response): 16 s on 16 vCPUs (AMD EPYC).", "r²SCAN single point with Berry-phase polarisation, 5 runs (8 atoms, 150 k-points): 6 to 12 s each on 4 vCPUs (AMD EPYC), summing to 43 s.", "Together these used 7.1 vCPU-minutes."]}}